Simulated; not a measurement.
{"formula": "RhAsS", "space_group": "Pca2_1", "property": "band gap's change with temperature", "method": {"name": "the non-adiabatic theory of Allen, Heine and Cardona, with r²SCAN's electrons and harmonic phonons from displaced atoms in a supercell, and a learned potential's thermal expansion", "program": "VASP 6.6.1, with our DFT code for the Born charges, the electronic permittivity and the expansion's effect on the gap; UPET 0.3.1 for the learned potentials; phonopy 4.13.0 to test the phonons; and our own scripts for the force constants, the longest polar waves, Fröhlich's estimate and the expansion", "known_error": "In our tests on tetrahedral group IV, III–V and II–VI semiconductors, 12 slopes near 300 K were typically 12% off measurement, mostly too gentle, and 15 zero-point shifts 40% off (most against the values in Miglio et al., arXiv:2011.12765), mostly too large in size, but other crystals may err far more: in LiH the method missed nearly all of the gap's measured fall from 0 to 300 K."}, "notes": ["Each shift, and each change of the cell, is from the static crystal, whose atoms are at rest. A band edge's shift is positive upward in energy. The edges' wave vectors are the ground state's, and a real or warm crystal may order its valleys otherwise. Excitons, spin–orbit coupling and the phonons' anharmonicity are left out.", "The thermal expansion is by the quasi-harmonic approximation to first order, in the learned potential PET-OMAD, on a structure that the potential relaxed and DFT didn't. Its strains are put on the cell that is given, and DFT gives their effect on the gap.", "Such potentials' expansions are typically 10 to 20% off measurement, and sometimes far more, and they often err on which axis expands more.", "The phonons were calculated in one supercell, of 48 atoms and with one wave vector for its electrons, and interpolated to a mesh of 14×16×14, with a correction for longer polar waves.", "Fröhlich's binding, αħω, is what the field of the polar phonons alone would give a carrier at its band edge, and is only for comparison. Its mass is the square of the mean of √m over directions and over the edge's bands, a polar phonon's energy from the edge.", "A band edge's k is in the reciprocal vectors of the cell that is given.", "The gap at 300 K is the ground state's gap plus the shift, so it has that gap's error.", "The remaining notes are on the crystal's structure and ground state.", "The gap in r²SCAN is typically 20 to 30% too narrow, by our tests."], "caution": "Some of these results are doubtful; see the notes after them.", "values": {"slope_at_300_K_meV_per_K": -0.38, "zero_point_shift_meV": -78, "shift_at_300_K_meV": -148, "change_from_0_to_300_K_meV": -70, "band_gap_at_300_K_in_r²SCAN_eV": 1.22, "by_vibrations_at_a_fixed_lattice": {"slope_at_300_K_meV_per_K": -0.31, "zero_point_shift_meV": -64, "shift_at_300_K_meV": -121}, "by_thermal_expansion": {"slope_at_300_K_meV_per_K": -0.07, "zero_point_shift_meV": -15, "shift_at_300_K_meV": -27}, "valence_edge_at_a_fixed_lattice": {"at": "a point near k = (0.4, 0.4, 0)", "slope_at_300_K_meV_per_K": 0.2, "zero_point_shift_meV": 41, "shift_at_300_K_meV": 78}, "conduction_edge_at_a_fixed_lattice": {"at": "a point near k = (0.4, 0.5, 0.4)", "slope_at_300_K_meV_per_K": -0.11, "zero_point_shift_meV": -22, "shift_at_300_K_meV": -42}, "frohlich_coupling": {"hole": 0.15, "electron": 0.16}, "frohlich_binding_meV": {"hole": 5, "electron": 5}, "frohlich_mass_m_e": {"hole": 0.52, "electron": 0.56}, "mean_electronic_permittivity": 16.3, "mean_static_permittivity": 19.6, "mean_polar_phonon_meV": 33, "mean_phonon_meV": 31, "rms_displacement_along_one_axis_pm": {"S": {"0 K": 4.2, "300 K": 6.0}, "As": {"0 K": 3.4, "300 K": 5.7}, "Rh": {"0 K": 3.0, "300 K": 5.3}}, "volume_change_in_a_learned_potential_percent": {"0 K": 0.46, "300 K": 0.85}, "axes_change_at_300_K_in_a_learned_potential_percent": {"a": 0.28, "b": 0.3, "c": 0.27}}, "measured": ["Measured on RhAsS (phase not stated): band gap 1.2 eV."], "structure": {"cell": {"a": 5.808, "b": 5.818, "c": 5.8}, "sites": [["Rh", "4a", 0.0001, 0.2469, 0], ["As", "4a", 0.1145, 0.6339, 0.1146], ["S", "4a", 0.1133, 0.1366, 0.3875]], "relaxed_in": "r²SCAN", "starting_structure": "a calculated one from the Open Quantum Materials Database"}, "ground_state": {"method": "r²SCAN", "program": "our DFT code", "energy_above_hull_meV_per_atom": 0, "band_gap_eV": 1.36, "magnetic_order": "none"}, "notes_on_the_results": {"notes": ["A second learned potential, PET-MAD, gives its own expansion, likewise of a structure that it relaxed, which moves the gap by −14 meV at 0 K and −26 meV at 300 K, with a slope of −0.066 meV/K.", "Halving that mesh moves the shifts at 0 and 300 K by 2 and 1 meV, and the slope by 0.01 meV/K.", "Another valley lies close to the valence edge, and may shift differently.", "The valence edge's shift was taken 0.04 Å⁻¹ from it, at the nearest point that the sums' meshes hold, which makes it less sure.", "The conduction edge's shift was taken 0.04 Å⁻¹ from it, at the nearest point that the sums' meshes hold, which makes it less sure.", "In VASP's runs for the vibrations, the gap between the wave vectors of the ground state's edges is 1.37 eV before any shift."]}, "run_times": {"this_property": ["Our DFT code, r²SCAN single point, 8 runs (12 atoms): from 15 s (96 k-points) to 24 s (200 k-points) on 4 vCPUs (AMD EPYC), summing to 2.9 min.", "Our DFT code, r²SCAN DFPT permittivity and Born charges with their ground state (12 atoms, 96 k-points, further k-points of its own for the field's response): 44 s on 16 vCPUs (AMD EPYC).", "The learned potential PET-OMAD, relaxation, and quasi-harmonic phonons in supercells (12-atom unit cell): 98 s on 4 vCPUs (Intel Xeon).", "Our DFT code, r²SCAN single point with band energies, 12 runs (12 atoms, 54 k-points): from 11 s (bands at 4 k-points) to 19 s (bands at 46 k-points) on 4 vCPUs (AMD EPYC), summing to 3.2 min.", "The learned potential PET-MAD, relaxation, and quasi-harmonic phonons in supercells (12-atom unit cell): 1.7 min on 4 vCPUs (Intel Xeon)."]}}